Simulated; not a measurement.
{"formula": "Nd4B4O11F2", "space_group": "C2/c", "property": "orbital make-up of the electronic states", "method": {"name": "r²SCAN, with Löwdin's projections of the states", "program": "our DFT code", "known_error": "In our tests on 61 crystals, our DFT code and VASP agreed within 0.05 eV on a centre and 1 point on a share nine times in ten, but another choice of orbitals often changes a share by 10 to 60% of itself, and typically moves a centre by 0.1 eV, or by 0.3 for an early metal's d and 0.7 for a metal's p."}, "notes": ["Our DFT code projects the states on free atoms' orbitals, made orthogonal by Löwdin's method, and our own script averages over energy, so counts and shares are approximate.", "A shell's centre is the mean energy of the middle 80% of its filled states, over all its element's atoms, and its marks are the means around their 10% and 90% points. Its count includes its share of the bonds, so a formally empty shell has one too.", "What a shell has below the lowest energy that is counted, as in the 2s bands of N, O and F, is left out, so its count can be short.", "Energies are from the valence-band top, and states are counted down to −12 eV. A shell may have gaps between its marks, so its centre is a mean and needn't be a level. Weight in a distant band can pull a mark far out, and the centre too.", "The shares of the highest filled and the lowest empty state are means over any states that are degenerate with them. Those within 0.3 eV can differ, since a flatter band nearby can outweigh that state.", "The rest of the states lies in shells that aren't named, such as most elements' outer s, or in no orbital, as between the atoms. Most metals' empty p shells aren't projected on, so their neighbours' counts and shares take in part of that weight.", "The d shell of Nd is wide enough to take in part of the neighbours' states, so its weight in the filled states can be too high.", "The remaining notes are on the crystal's structure and ground state.", "Nd is calculated as trivalent, with its 4f electrons held in the core, so their moment and levels are left out. Its PAW file is pslibrary's, regenerated with an added f projector that was set by agreement with VASP.", "The gap in r²SCAN is usually too narrow, but the 4f levels that are left out, above all Pr's and Tb's, can really lie inside a wide gap, and make the real one narrower still."], "values": {"filled_shells": {"Nd 5d": {"electrons_per_atom": 1.1, "centre_eV": -2.95, "lower_mark_eV": -5.4, "upper_mark_eV": -0.8}, "B 2p": {"electrons_per_atom": 1.0, "centre_eV": -4.72, "lower_mark_eV": -7.0, "upper_mark_eV": -2.6}, "O 2p": {"electrons_per_atom": 4.9, "centre_eV": -2.52, "lower_mark_eV": -5.8, "upper_mark_eV": -0.5}, "F 2p": {"electrons_per_atom": 5.6, "centre_eV": -3.71, "lower_mark_eV": -4.7, "upper_mark_eV": -2.5}}, "shares_within_0.3_eV_of_the_valence_band_top_percent": {"O 2p": 93, "Nd 5d": 4, "F 2p": 1, "the rest": 2}, "shares_within_0.3_eV_of_the_conduction_band_bottom_percent": {"Nd 5d": 80, "O 2p": 6, "B 2p": 6, "F 2p": 1, "the rest": 8}, "shares_of_the_highest_filled_state_percent": {"O 2p": 94, "Nd 5d": 3, "F 2p": 1, "the rest": 2}, "shares_of_the_lowest_empty_state_percent": {"Nd 5d": 78, "B 2p": 8, "O 2p": 5, "F 2p": 1, "the rest": 8}}, "structure": {"cell": {"a": 13.885, "b": 4.706, "c": 13.971, "beta": 91.07}, "sites": [["Nd", "8f", 0.0583, 0.0262, 0.3707], ["Nd", "8f", 0.2211, 0.0228, 0.1283], ["B", "8f", 0.0925, 0.4818, 0.215], ["B", "8f", 0.0944, 0.4503, 0.5271], ["O", "4e", 0, 0.358, 0.25], ["O", "8f", 0.0804, 0.164, 0.5371], ["O", "8f", 0.0876, 0.376, 0.1073], ["O", "8f", 0.0997, 0.2206, 0.7253], ["O", "8f", 0.1125, 0.444, 0.9383], ["O", "8f", 0.171, 0.3192, 0.2574], ["F", "8f", 0.23, 0.0217, 0.4244]], "relaxed_in": "r²SCAN", "starting_structure": "a calculated one from the Materials Project"}, "ground_state": {"method": "r²SCAN", "program": "our DFT code", "energy_above_hull_meV_per_atom": 0, "magnetic_order_without_4f_moments": "none"}, "run_times": {"this_property": ["Our DFT code, r²SCAN single point with density of states (42 atoms, 108 k-points, 676-point k-mesh for the density of states): 2.4 min on 16 vCPUs (AMD EPYC)."]}}